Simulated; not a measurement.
{"formula": "V2CrSi", "space_group": "P4_2/mmc", "property": "orbital make-up of the electronic states", "method": {"name": "r²SCAN, with Löwdin's projections of the states", "program": "our DFT code", "known_error": "In our tests on 61 crystals, our DFT code and VASP agreed within 0.05 eV on a centre and 1 point on a share nine times in ten, but another choice of orbitals often changes a share by 10 to 60% of itself, and typically moves a centre by 0.1 eV, or by 0.3 for an early metal's d and 0.7 for a metal's p."}, "notes": ["Our DFT code projects the states on free atoms' orbitals, made orthogonal by Löwdin's method, and our own script averages over energy, so counts and shares are approximate.", "A shell's centre is the mean energy of the middle 80% of its filled states, over all its element's atoms, and its marks are the means around their 10% and 90% points. Its count includes its share of the bonds, so a formally empty shell has one too.", "Energies are from the Fermi level, and states are counted down to −17 eV. A shell may have gaps between its marks, so its centre is a mean and needn't be a level. Weight in a distant band can pull a mark far out, and the centre too.", "Densities of states are of both spins, and are converged to about 5%, except beside narrow peaks and in dips. Those at the Fermi level are averaged over about 0.1 eV, so beside a steep edge they take in its tail.", "The rest of the states lies in shells that aren't named, such as most elements' outer s, or in no orbital, as between the atoms. Most metals' empty p shells aren't projected on, so their neighbours' counts and shares take in part of that weight.", "The remaining notes are on the crystal's structure and ground state.", "r²SCAN can give a metal moments that are too large, or that the real one lacks, and can choose the wrong order."], "structure": {"cell": {"a": 4.61, "c": 4.636}, "sites": [["V", "4j", 0.249, 0, 0], ["Cr", "2f", 0.5, 0.5, 0.25], ["Si", "2c", 0, 0.5, 0]], "relaxed_in": "r²SCAN", "starting_structure": "a calculated one from the Open Quantum Materials Database"}, "values": {"filled_shells": {"V 3d": {"electrons_per_atom": 4.0, "centre_eV": -1.69, "lower_mark_eV": -4.1, "upper_mark_eV": -0.3}, "Cr 3d": {"electrons_per_atom": 5.2, "centre_eV": -1.89, "lower_mark_eV": -4.1, "upper_mark_eV": -0.4}, "Si 3p": {"electrons_per_atom": 3.1, "centre_eV": -3.7, "lower_mark_eV": -5.4, "upper_mark_eV": -1.4}}, "states_at_the_fermi_level_per_eV_per_atom": 0.52, "mean_states_per_eV_per_atom_in_ranges_from_the_fermi_level": {"−1.5 to 0 eV": 1.12, "−0.3 to 0 eV": 1.13, "0 to 0.3 eV": 0.37, "0 to 1.5 eV": 0.59}, "shares_at_the_fermi_level_percent": {"V 3d": 65, "Cr 3d": 25, "Si 3p": 3, "the rest": 7}, "states_at_the_fermi_level_per_eV_per_atom_of_its_element": {"V 3d": 0.67, "Cr 3d": 0.52, "Si 3p": 0.065}}, "ground_state": {"method": "r²SCAN", "program": "our DFT code", "energy_above_hull_meV_per_atom": 0, "magnetic_order": "antiferromagnetic"}, "notes_on_the_results": {"notes": ["Within 1.5 eV of the Fermi level the density of states, per eV and atom and averaged over about 0.1 eV, is highest (1.42) at −0.25 eV. It stays above half of that from −2.43 to −0.08 eV, which reaches beyond those 1.5 eV. Within 1.5 eV of the Fermi level it is lowest (0.36) at +0.15 eV."]}, "run_times": {"this_property": ["Our DFT code, r²SCAN single point with density of states (16 atoms, 288 k-points, 1,400-point k-mesh for the density of states, spin-polarised): 64 s on 16 vCPUs (AMD EPYC)."]}}